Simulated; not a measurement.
{"formula": "Ni4Pt4Ga", "space_group": "I4/mmm", "property": "magnetic moments under pressure", "method": {"name": "r²SCAN, from cells of slightly less and more volume with the shape and atoms relaxed, at 0 K", "program": "dft", "known_error": "In our tests of r²SCAN on three strongly magnetic metals, the net moment's fall with pressure was within 12% of the measured one in two of them, but three times too small in YFe₂, and in 29 crystals whose d ln m/d ln V was 1 or more, another meta-GGA found no magnetic order in half, and typically differed by a factor of two in the rest."}, "notes": ["The values leave out spin–orbit coupling.", "The remaining notes are on the crystal's structure and ground state.", "r²SCAN can give a metal moments that are too large, or that the real one lacks, and can choose the wrong order."], "values": {"log_moment_slope_with_log_volume": 1.11, "hydrostatic_bulk_modulus_GPa": 228}, "structure": {"cell": {"a": 7.847, "c": 3.824}, "sites": [["Ni", "8h", 0.3368, 0.3368, 0], ["Pt", "8i", 0.3198, 0, 0], ["Ga", "2a", 0, 0, 0]], "relaxed_in": "r²SCAN", "starting_structure": "a calculated one from the Alexandria database"}, "ground_state": {"method": "r²SCAN", "program": "dft", "energy_above_hull_meV_per_atom": 13, "magnetic_order": "ferromagnetic"}, "notes_on_the_results": {"notes": ["With 2% less and more volume (steps of 0.02 in ln V), and the shape and atoms relaxed, in the same magnetic order, the pressure changes by +4.78 and −4.32 GPa, which is a bulk modulus of 228 GPa. Each 1% of volume changes a by 0.33% and c by 0.35%.", "The integral of the spin density's size, which is 0.50 μB per atom, changes by −2.36% when squeezed and by +2.06% when stretched, so d ln m/d ln V is 1.11. The net moment changes by −0.076 and +0.063 μB per formula unit."]}, "run_times": {"this_property": ["r²SCAN relaxation in a fixed cell, 7 runs (9 atoms, 1,029 k-points, spin-polarised): from 17 s (1 step) to 28 s (3 steps) on 16 vCPUs (AMD EPYC), summing to 2.4 min."]}}